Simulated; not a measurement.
{"compound": "Ga(C8H7F3NO2)3", "formula": "C24H21F9GaN3O6", "g_per_mol": 688.2, "ligands_with_charges_guessed_from_their_bond_lengths": {"C8H7F3NO2": "Cc1nc(C=C([O-])C(F)(F)F)oc1C, bound by 1 N and 1 O in the start"}, "crystal": "This packing is hypothetical. The start is the measured structure of Al(C8H7F3NO2)3 (at 293 K, Czympiel et al., 2015, doi:10.1021/ic502549m; COD 4341940), with its Al replaced by Ga. A real crystal of the compound, if there is one, may pack or join in another way, which would probably make it less volatile. As it's used here, it's in Pbca and is made of molecules, with 8 C24H21F9GaN3O6 in a primitive cell.", "method": "Plane-wave PAW DFT in VASP 6.6.1, at 520 eV, without spin–orbit coupling. rev-vdW-DF2 relaxed the crystal, with its cell and in its starting symmetry unless a mode at Γ proved clearly unstable, and the free molecule. r²SCAN-D4, r²SCAN+rVV10 and, in all but the dearest crystals, PBE0-D4 are single points on those structures. The compound is taken to stay this crystal and to evaporate whole: melting, other crystal forms, the loss of a ligand and decomposition weren't calculated, so a value doesn't show that it can be sublimed. Each molecule is in a cube that keeps it over 9 Å from its images, with a dipole correction. The crystal's k-mesh is 1×1×1 for its energies, in a primitive cell of 16.6×17.8×18.4 Å, and repeats over at least 10.5 Å for its relaxation. PBE0's exact exchange is cut off at 7 Å in both phases. No larger or smaller molecule was tried in the vapour. Its vibrations weren't calculated, so it has no vapour pressure, and the crystal's stability is untested.", "known_errors": ["In a check against measurements, rev-vdW-DF2 met our marks for enthalpies and temperatures, but missed our mark for changes between like compounds. They're mostly halides, carbonyls, cyclopentadienyls and β-diketonates, with no amide or alkoxide. Some vibrations, single points and gases' shapes were redone after its first scores.", "On 69 measured crystals the enthalpy's mean error was 13% in rev-vdW-DF2, 13% in r²SCAN-D4, 19% in r²SCAN+rVV10 and 11% in PBE0-D4, with biases of +8%, +3%, +17% and +3%. Part of that is the measurements', as two of one compound differ by 13% on average, in the 39 that have several. In rev-vdW-DF2 the change between 92 like pairs was off by 14 kJ/mol (81% of its mean size), with the right sign in 40 of the 53 changes of 10 kJ/mol or more.", "On 29, the kelvins at which a measured pressure is reached were off by 8%, 12%, 8% and 12%, in that order of methods, and the pressures by a mean 1.0, 1.6, 1.0 and 1.7 powers of ten. For the 16 metal-organics, hypothetical packings included, log10 of the calculated pressure over the measured one averaged +1.2, +1.9, +0.1 and +2.4, and 9 M(acac)3's entropies of sublimation were 12 to 20% too high, which r²SCAN+rVV10's high enthalpies offset.", "Hypothetical packings were off by 24% in 25 enthalpies and 15% in 6 temperatures, in rev-vdW-DF2. The worst temperature, ZrBr4's, was off by -44%.", "A second DFT program, our DFT code, repeated 44 early crystals' static energies on the same structures. It differed by a mean 1.5% in r²SCAN+rVV10, but was always lower in rev-vdW-DF2: by 4 to 7% for compounds with carbon, and by up to 18% for halides.", "In small crystals, 680 eV (six tested) or finer grids (five) moved the static energies by 0.6% at most. Another 3 Å on the least vacuum and the mesh's least repeat (eleven) moved them by up to 0.3%, or 2% in SbI3. A larger cell for the vibrations moved six crystals' entropies by up to 1.6%, and their lowest optical modes by up to 7%, but in 39 whose first cell had forces of over 0.04 eV/Å it moved the entropy by up to 6%, and in 17 of those a low mode by 10 to 58%. ", "For a random 30 early molecules of over 35 atoms, a longer search of the gas's shapes, from another seed, gained at most 0.6 kJ/mol (0.3% of the static energy). "], "spin": {"net_unpaired_electrons": "0", "about": "No other spin of the crystal's own molecule was calculated."}, "sublimation": [{"change": "Ga(C8H7F3NO2)3, crystal → Ga(C8H7F3NO2)3, gas", "static_energy_kJ_per_mol": {"rev-vdW-DF2": 159.3, "r²SCAN-D4": 151.3, "r²SCAN+rVV10": 177.4, "PBE0-D4": 138.5, "range": "38.9 kJ/mol, 25% of their mean size"}, "enthalpy_at_298_K_kJ_per_mol_guessed_as_2RT_less": {"rev-vdW-DF2": 154.3, "r²SCAN-D4": 146.4, "r²SCAN+rVV10": 172.5, "PBE0-D4": 133.5, "range": "39.0 kJ/mol, 26% of their mean size"}}], "parts_of_the_first_static_energy_kJ_per_mol": {"parting_the_rigid_molecules_in_rev-vdW-DF2": 167.4, "their_relaxing_in_the_gas_in_rev-vdW-DF2": -8.1, "the_D4_term_of_r²SCAN-D4": 96.1, "the_D4_term_of_PBE0-D4": 150.4}, "in_rev-vdW-DF2": {"mean_bonds_Å": {"relaxed_crystal": {"Ga–O": 1.988, "Ga–N": 2.069}, "gas": {"Ga–O": 1.981, "Ga–N": 2.074}}, "crystal": {"density_g_per_cm3": 1.68, "short_contacts_between_molecules_Å": {"C···H": 2.67, "F···H": 2.36, "F···C": 2.98}, "space_group": "Pbca", "hall_symbol": "-P 2ac 2ab", "cell_Å_and_degrees": [16.627, 17.817, 18.365, 90.0, 90.0, 90.0], "fractional_sites": "Ga 0.7452 0.1410 0.7063; F 0.5780 0.0083 0.8762; F 0.5549 0.1158 0.9310; F 0.6781 0.0724 0.9227; F 0.5889 0.0063 0.5454; F 0.6959 0.0286 0.4793; F 0.6765 0.9161 0.5252; F 0.7976 0.3818 0.8709; F 0.8157 0.2725 0.9244; F 0.6954 0.3055 0.8871; O 0.5459 0.2839 0.7166; O 0.8474 0.9336 0.7454; O 0.9036 0.3061 0.6305; O 0.6698 0.0845 0.7709; O 0.7114 0.0880 0.6173; O 0.7689 0.2005 0.7959; N 0.6510 0.2148 0.6845; N 0.8228 0.0550 0.7314; N 0.8333 0.2033 0.6545; C 0.5809 0.1860 0.8005; C 0.7564 0.9640 0.6483; C 0.8303 0.3091 0.7427; C 0.5952 0.2261 0.7352; C 0.8057 0.9863 0.7076; C 0.8526 0.2718 0.6776; C 0.5725 0.3097 0.6492; C 0.8950 0.9725 0.7952; C 0.9185 0.2548 0.5748; C 0.6365 0.2669 0.6287; C 0.8800 0.0472 0.7869; C 0.8759 0.1912 0.5895; C 0.6198 0.1194 0.8134; C 0.7154 0.0157 0.6073; C 0.7917 0.2701 0.7968; C 0.5296 0.3749 0.6186; C 0.9480 0.9281 0.8432; C 0.9741 0.2796 0.5167; C 0.6832 0.2686 0.5595; C 0.9165 0.1112 0.8273; C 0.8729 0.1196 0.5481; C 0.6075 0.0793 0.8855; C 0.6697 0.9910 0.5396; C 0.7752 0.3084 0.8692; H 0.5384 0.2090 0.8396; H 0.7544 0.9046 0.6348; H 0.8482 0.3674 0.7499; H 0.5540 0.3893 0.5648; H 0.5361 0.4243 0.6542; H 0.4646 0.3640 0.6133; H 0.9133 0.8993 0.8860; H 0.9917 0.9651 0.8698; H 0.9810 0.8852 0.8121; H 0.9755 0.2380 0.4727; H 0.0359 0.2871 0.5374; H 0.9543 0.3337 0.4935; H 0.6881 0.2116 0.5367; H 0.7448 0.2900 0.5668; H 0.6534 0.3049 0.5193; H 0.9318 0.1575 0.7901; H 0.9721 0.0927 0.8545; H 0.8748 0.1334 0.8686; H 0.8133 0.1104 0.5238; H 0.8861 0.0715 0.5840; H 0.9176 0.1200 0.5043"}, "gas": {"Ga(C8H7F3NO2)3": {"search": "The learned potential OrbMol-v2 relaxed 24 shaken starts, with any groups turned, and no other isomer tried. DFT relaxed the shape that it has in the crystal's start, and the potential's lowest. The first ended lower, by 0.6 kJ/mol.", "ligand_atoms_at_bonding_distance": "Ga has 3 N and 3 O", "dipole_D": 9.1, "structure_Å": "Ga -0.177 -0.151 -0.091; F -1.045 3.361 3.002; F 1.107 3.675 3.317; F 0.172 1.780 3.917; F -2.908 2.848 -2.018; F -3.589 1.102 -3.161; F -4.834 1.906 -1.537; F 4.773 -1.703 1.112; F 3.397 -1.377 2.794; F 4.002 0.312 1.527; O 2.628 2.717 -1.272; O -3.590 -1.351 1.964; O 1.552 -3.297 -2.265; O -0.471 1.274 1.241; O -1.591 0.492 -1.304; O 1.378 -0.681 1.047; N 1.101 1.113 -1.131; N -1.605 -1.182 0.990; N 0.229 -1.826 -1.255; C 1.512 2.563 0.844; C -3.486 0.196 0.135; C 2.591 -2.026 -0.517; C 1.725 2.087 -0.472; C -2.858 -0.738 0.997; C 1.461 -2.327 -1.315; C 2.528 2.116 -2.522; C -2.729 -2.242 2.598; C 0.278 -3.424 -2.814; C 1.585 1.139 -2.446; C -1.508 -2.143 2.005; C -0.541 -2.529 -2.196; C 0.431 2.145 1.577; C -2.820 0.721 -0.941; C 2.455 -1.251 0.610; C 3.407 2.639 -3.590; C -3.291 -3.040 3.708; C 0.107 -4.438 -3.877; C 1.062 0.261 -3.529; C -0.256 -2.886 2.315; C -1.993 -2.297 -2.419; C 0.174 2.748 2.953; C -3.547 1.650 -1.903; C 3.665 -1.011 1.508; H 2.190 3.319 1.231; H -4.521 0.461 0.334; H 3.542 -2.487 -0.772; H 3.201 2.118 -4.534; H 4.470 2.491 -3.341; H 3.248 3.718 -3.746; H -3.633 -2.392 4.531; H -2.527 -3.721 4.104; H -4.153 -3.640 3.377; H -0.937 -4.455 -4.215; H 0.371 -5.445 -3.517; H 0.745 -4.217 -4.747; H -0.035 0.204 -3.475; H 1.462 -0.764 -3.470; H 1.339 0.669 -4.511; H 0.180 -3.323 1.403; H -0.464 -3.701 3.021; H 0.503 -2.221 2.753; H -2.181 -1.326 -2.900; H -2.544 -2.297 -1.465; H -2.408 -3.090 -3.056"}}}, "run_times": ["r²SCAN single point on a molecule, to choose its spin, in VASP (64 atoms): 170 s on 16 vCPUs (AMD EPYC).", "rev-vdW-DF2 relaxation of a crystal and its cell in VASP, 3 runs (512 atoms): 4,831 to 11,846 s each on 32 vCPUs (AMD EPYC).", "single points on a crystal, up to r²SCAN+rVV10, in VASP (512 atoms): 4,929 s on 32 vCPUs (AMD EPYC).", "single points on a crystal, up to PBE0, in VASP (512 atoms): 11,760 s on 32 vCPUs (AMD EPYC).", "rev-vdW-DF2 single point on a molecule in its crystal's shape, in VASP (64 atoms): 321 s on 16 vCPUs (Intel Xeon).", "a search of a molecule's shapes, with the learned potential OrbMol-v2 (64 atoms): 251 s on 8 vCPUs (AMD EPYC).", "rev-vdW-DF2 relaxation of a molecule in VASP, 2 runs (64 atoms): 2,684 to 2,936 s each on 16 vCPUs (AMD EPYC).", "single points on a molecule, up to r²SCAN+rVV10, in VASP (64 atoms): 1,277 s on 16 vCPUs (AMD EPYC).", "single points on a molecule, up to PBE0, in VASP (64 atoms): 2,910 s on 16 vCPUs (AMD EPYC)."]}